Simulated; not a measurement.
{"formula": "Ca2Pd3AuAl4", "space_group": "P-4m2", "property": "relaxed structure and formation energy", "method": {"name": "r²SCAN", "program": "dft", "known_error": "On alloys and other crystals with few anions or none in our tests, it missed measured formation enthalpies by 0.05 eV per atom and volumes by 1.5% on average. Its competing phases and elements may have used any of our builds. Put on one zero, their energies agreed within 0.13 meV per atom in nine of ten, but about one magnetic run in fifty ended in another state."}, "notes": ["A learned potential took the relaxation's first steps, and DFT finished it. No distortion of lower symmetry was looked for, except any that an order of spins or orbitals brings, so the crystal may be unstable against one.", "The values with spin–orbit coupling rest on a further run, with no atom moved. All the others leave it out.", "The hull is built from a list of measured and predicted phases of these elements, in the same method. Most of those were relaxed by a learned potential and then loosely by DFT, which in a few left the potential's cell as it was.", "In our tests the cohesive energies of 22 transition metals missed by 0.4 eV per atom on average, and a compound carries its elements' errors in proportion.", "The states at the Fermi level are averaged over about 0.1 eV.", "A label such as Pd1 counts that element's sites, in the structure's order.", "Our list of phases has no other structure of this formula, so none was compared."], "structure": {"cell": {"a": 4.391, "c": 9.985}, "sites": [["Ca", "2g", 0, 0.5, 0.2461], ["Pd", "1a", 0, 0, 0], ["Pd", "2g", 0, 0.5, 0.6265], ["Au", "1b", 0.5, 0.5, 0], ["Al", "1c", 0.5, 0.5, 0.5], ["Al", "1d", 0, 0, 0.5], ["Al", "2g", 0, 0.5, 0.8731]], "relaxed_in": "r²SCAN", "before_relaxation": {"source": "a calculated one from the Alexandria database", "space_group": "P-4m2", "cell": {"a": 4.439, "c": 9.973}, "sites": [["Ca", "2g", 0, 0.5, 0.2461], ["Pd", "1a", 0, 0, 0], ["Pd", "2g", 0, 0.5, 0.6253], ["Au", "1b", 0.5, 0.5, 0], ["Al", "1c", 0.5, 0.5, 0.5], ["Al", "1d", 0, 0, 0.5], ["Al", "2g", 0, 0.5, 0.8728]]}}, "values": {"formation_energy_eV_per_atom": -0.761, "energy_above_hull_meV_per_atom": 80, "cohesive_energy_eV_per_atom": 4.19, "band_gap_eV": 0.0, "states_at_fermi_level_per_eV_per_atom": 0.47, "unenhanced_sommerfeld_coefficient_mJ_per_K2_per_mol_of_atoms": 1.12, "density_g_per_cm3": 6.07, "volume_Å3_per_atom": 19.26, "magnetic_order": "none", "formation_energy_with_spin_orbit_eV_per_atom": -0.766, "band_gap_with_spin_orbit_eV": 0.0, "states_at_fermi_level_with_spin_orbit_per_eV_per_atom": 0.48, "dimensions_of_bonding": 3, "is_polar": false, "nearest_neighbours_Å": {"Pd–Al": 2.46, "Au–Al": 2.54, "Ca–Pd": 3.3}, "neighbours": {"Ca": "6 Pd (2 at 3.30 and 4 at 3.36 Å), 2 Au at 3.30 Å and 8 Al (4 at 3.33 and 4 at 3.35 Å)", "Pd1": "4 Al at 2.54 Å, 4 Au at 3.11 Å and 4 Ca at 3.30 Å [distorted cuboctahedron]", "Pd2": "5 Al (1 at 2.46 and 4 at 2.53 Å) and 4 Ca at 3.36 Å", "Au": "4 Al at 2.54 Å, 4 Pd at 3.11 Å and 4 Ca at 3.30 Å [distorted cuboctahedron]", "Al1 and Al2": "4 Pd at 2.53 Å, 4 Al at 3.11 Å and 4 Ca at 3.35 Å", "Al3": "3 Pd (1 at 2.46 and 2 at 2.54 Å), 2 Au at 2.54 Å and 4 Ca at 3.33 Å"}, "lowest_mixture_of_other_formulas": [{"formula": "CaPd2Al3", "space_group": "P6/mmm", "share_of_atoms": 0.6, "formation_energy_eV_per_atom": -0.808}, {"formula": "PdAl", "space_group": "P2_13", "share_of_atoms": 0.2, "formation_energy_eV_per_atom": -0.926, "structure_is_from": "the Materials Project"}, {"formula": "CaAu", "space_group": "P2_1/m", "share_of_atoms": 0.2, "formation_energy_eV_per_atom": -0.853, "structure_is_by_analogy": true}], "energy_above_that_mixture_meV_per_atom": 80}, "notes_on_the_results": {"notes": ["The formation energy is relative to fcc Ca, fcc Pd (ferromagnetic in r²SCAN, unlike the real metal; the moments lower that metal by about 10 meV per Pd atom), fcc Au and fcc Al.", "No lower state came from starting with parallel spins."]}, "run_times": {"relaxation_and_ground_state": ["The learned potential PET-MAD, first guess at the structure, which DFT may not use (10 atoms): 14 s on 4 vCPUs (AMD EPYC).", "r²SCAN single point, 5 runs (10 atoms): from 14 s (192 k-points, light settings) to 30 s (486 k-points) on 4 vCPUs (AMD EPYC), summing to 1.9 min.", "r²SCAN relaxation (10 atoms, 196 k-points, 6 steps): 31 s on 4 vCPUs (AMD EPYC).", "r²SCAN single point with band energies (10 atoms, 256 k-points, bands at 126 k-points): 15 s on 16 vCPUs (AMD EPYC).", "r²SCAN single point with density of states (10 atoms, 147 k-points, 1,176-point k-mesh for the density of states): 11 s on 16 vCPUs (AMD EPYC).", "r²SCAN+SOC single point with density of states (10 atoms, 147 k-points, 1,176-point k-mesh for the density of states): 33 s on 16 vCPUs (AMD EPYC).", "Together these used 26 vCPU-minutes."]}}